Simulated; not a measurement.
{"formula": "Bi2Se3", "space_group": "R-3m", "property": "an error bar on a formation energy", "method": {"name": "BEEF-vdW's ensemble, starting from the crystal as relaxed in r²SCAN+rVV10", "program": "VASP 6.6.1", "settings": {"compare": "elements"}, "run_in": "BEEF-vdW", "as_run": ["Energies in BEEF-vdW, by VASP. Each spread is one standard deviation over its ensemble of functionals, with the structures and densities held.", "The crystal was relaxed again in BEEF-vdW, and its volume grew by 11.0%."], "by_quantity": ["formation energy: BEEF-vdW, with its ensemble's spread"], "in_general": "The crystal, its elements and competing phases are relaxed in BEEF-vdW, a trained functional with an ensemble of variants (Wellendorff et al., 2012). Of our 124 nonmagnetic compounds, 65% had a measured enthalpy within one spread. BEEF-vdW's formation enthalpies were 0.18 eV per atom too shallow for insulators, 0.12 for carbides, nitrides and borides, and about right for intermetallics. The spread misses errors that all variants share, as in NiO. VASP gives the energies, their parts, forces and stresses, and ASE makes the ensemble's members from the parts. Our own scripts step the structures to their minima, take differences between phases, and work out the members' spread and shares."}, "notes": ["Energies in BEEF-vdW, by VASP. Each spread is one standard deviation over its ensemble of functionals, with the structures and densities held.", "It wasn't set against any competing phase."], "caution": "Some of these results are doubtful; see the notes after them.", "structure": {"cell": {"a": 4.144, "c": 29.347}, "sites": [["Bi", "6c", 0, 0, 0.3992], ["Se", "3a", 0, 0, 0], ["Se", "6c", 0, 0, 0.2145]], "relaxed_in": "r²SCAN+rVV10", "starting_structure": "a measured one from the Crystallography Open Database"}, "values": {"formation_energy_in_BEEF-vdW_in_eV_per_atom": "-0.394 (relaxed again to a c axis 7% longer than its ground state's)", "spread_of_the_formation_energy_over_BEEF-vdW's_ensemble_in_eV_per_atom": "0.054 (relaxed again to a c axis 7% longer than its ground state's)"}, "notes_on_the_results": {"notes": ["The crystal was relaxed again in BEEF-vdW, and its volume grew by 11.0%.", "Formation energy: −0.394 eV per atom, with a spread of 0.054, from rhombohedral Bi (space group R-3m) and trigonal Se (space group P3_121).", "In BEEF-vdW the crystal relaxed again to a c axis 7% longer than its ground state's. So a difference from a value for the ground state's structure may be partly the structure's."], "on_the_method": {"uncertainty_of_the_calculation": {"formation energy": "0.05 eV per atom"}}}, "run_times": {"this_calculation": ["VASP, BEEF-vdW single point (5 atoms, 49 k-points, light settings): 18 s on 16 vCPUs (AMD EPYC).", "The learned potential PET-OMat, finite-difference Hessian to precondition DFT's relaxation, 3 runs (5 atoms): 8 to 11 s each on 4 vCPUs (Intel Xeon), summing to 27 s.", "VASP, BEEF-vdW relaxation, 3 runs (5 atoms): from 75 s (100 k-points, 3 steps) to 3.4 min (100 k-points, 6 steps) on 16 vCPUs, summing to 6.4 min.", "VASP, BEEF-vdW single point with its error ensemble, 3 runs: from 14 s (3 atoms, 288 k-points) to 79 s (2 atoms, 320 k-points) on 16 vCPUs (AMD EPYC), summing to 2.2 min.", "Together these used 2.4 vCPU-hours."]}}